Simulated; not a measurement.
{"formula": "LaTa4Ge2", "space_group": "Cmmm", "property": "orbital make-up of the electronic states", "method": {"name": "r²SCAN, with Löwdin's projections of the states", "program": "our DFT code", "known_error": "In our tests on 61 crystals, our DFT code and VASP agreed within 0.05 eV on a centre and 1 point on a share nine times in ten, but another choice of orbitals often changes a share by 10 to 60% of itself, and typically moves a centre by 0.1 eV, or by 0.3 for an early metal's d and 0.7 for a metal's p."}, "notes": ["Our DFT code projects the states on free atoms' orbitals, made orthogonal by Löwdin's method, and our own script averages over energy, so counts and shares are approximate.", "A shell's centre is the mean energy of the middle 80% of its filled states, over all its element's atoms, and its marks are the means around their 10% and 90% points. Its count includes its share of the bonds, so a formally empty shell has one too.", "Energies are from the Fermi level, and states are counted down to −12 eV, or −17 for La 5d, Ta 5d, Ge 4s and Ge 4p. A shell may have gaps between its marks, so its centre is a mean and needn't be a level. Weight in a distant band can pull a mark far out, and the centre too.", "Densities of states are of both spins, and are converged to about 5%, except beside narrow peaks and in dips. Those at the Fermi level are averaged over about 0.1 eV, so beside a steep edge they take in its tail.", "The rest of the states lies in shells that aren't named, such as most elements' outer s, or in no orbital, as between the atoms. Most metals' empty p shells aren't projected on, so their neighbours' counts and shares take in part of that weight.", "The d shell of La is wide enough to take in part of the neighbours' states, so its weight in the filled states and at the Fermi level can be too high.", "The f shell of La is empty in the free atom, so its count is mixed in from other states, and its weight in the filled states and at the Fermi level depends much on the projection.", "These states are calculated without spin–orbit coupling, which would split Ta 5d."], "structure": {"cell": {"a": 4.389, "b": 16.936, "c": 3.751}, "sites": [["La", "2a", 0, 0, 0], ["Ta", "4i", 0, 0.3133, 0], ["Ta", "4j", 0, 0.1799, 0.5], ["Ge", "4j", 0, 0.4231, 0.5]], "relaxed_in": "r²SCAN", "starting_structure": "a calculated one from the Alexandria database"}, "values": {"filled_shells": {"La 5d": {"electrons_per_atom": 2.3, "centre_eV": -2.42, "lower_mark_eV": -8.0, "upper_mark_eV": -0.5}, "La 4f": {"electrons_per_atom": 0.2, "centre_eV": -1.7, "lower_mark_eV": -5.3, "upper_mark_eV": -0.2}, "Ta 5d": {"electrons_per_atom": 4.0, "centre_eV": -1.92, "lower_mark_eV": -4.2, "upper_mark_eV": -0.4}, "Ge 4s": {"electrons_per_atom": 1.3, "centre_eV": -9.01, "lower_mark_eV": -10.2, "upper_mark_eV": -5.3}, "Ge 4p": {"electrons_per_atom": 3.0, "centre_eV": -2.94, "lower_mark_eV": -6.2, "upper_mark_eV": -1.0}}, "states_at_the_fermi_level_per_eV_per_atom": 0.59, "mean_states_per_eV_per_atom_in_ranges_from_the_fermi_level": {"−1.5 to 0 eV": 0.86, "−0.3 to 0 eV": 0.73, "0 to 0.3 eV": 0.54, "0 to 1.5 eV": 0.53}, "shares_at_the_fermi_level_percent": {"Ta 5d": 73, "La 5d": 9, "Ge 4p": 6, "La 4f": 2, "the rest": 9}, "states_at_the_fermi_level_per_eV_per_atom_of_its_element": {"La 5d": 0.37, "La 4f": 0.08, "Ta 5d": 0.76, "Ge 4s": 0.009, "Ge 4p": 0.13}}, "ground_state": {"method": "r²SCAN", "program": "our DFT code", "energy_above_hull_meV_per_atom": 109, "magnetic_order": "none"}, "notes_on_the_results": {"notes": ["Within 1.5 eV of the Fermi level the density of states, per eV and atom and averaged over about 0.1 eV, is highest (1.24) at −1.00 eV. It stays above half of that from −2.43 to −0.03 eV, which reaches beyond those 1.5 eV. Within 1.5 eV of the Fermi level it is lowest (0.40) at +0.70 eV."]}, "run_times": {"this_property": ["Our DFT code, r²SCAN single point with density of states (7 atoms, 810 k-points, 4,608-point k-mesh for the density of states): 34 s on 16 vCPUs (AMD EPYC)."]}}